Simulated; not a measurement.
{"formula": "Ta3C", "space_group": "R-3m", "property": "Bader charges", "method": {"name": "r²SCAN, with Bader's analysis of the density", "program": "our DFT code", "known_error": "In our tests on over 100 crystals, our DFT code's and VASP's mean charges of an element differed by 0.01 e in the median, and by about 0.3 e at most, in perchlorates, where our DFT code's match a calculation with all the electrons."}, "notes": ["Sites are numbered by element in the order of the structure's list, and are given only where an element's atoms differ by 0.05 e or more.", "A Bader charge is not an oxidation state: in a salt it's usually smaller, and in an alloy it also counts how the atoms share the space.", "Our own script averages the atoms' charges, and gives any maximum of the density on a bond between two like atoms of a non-metal or metalloid to those atoms.", "Electrons between the atoms, as in an electride, count as an atom's unless the density has a maximum there.", "The values leave out spin–orbit coupling."], "values": {"mean_charges_e": {"Ta": 0.66, "C": -1.97}, "charges_of_unlike_sites_e": {"Ta1": -0.01, "Ta2": 0.99}, "mean_basin_volumes_Å3": {"Ta": 16.5, "C": 10.8}}, "structure": {"cell": {"a": 3.071, "c": 22.128}, "sites": [["Ta", "3a", 0, 0, 0], ["Ta", "6c", 0, 0, 0.2241], ["C", "3b", 0, 0, 0.5]], "relaxed_in": "r²SCAN", "starting_structure": "a calculated one from the Alexandria database"}, "ground_state": {"method": "r²SCAN", "program": "our DFT code", "energy_above_hull_meV_per_atom": 98, "magnetic_order": "none"}, "run_times": {"this_property": ["Our DFT code, r²SCAN single point with Bader charges (4 atoms, 4,624 k-points): 38 s on 4 vCPUs (AMD EPYC)."]}}